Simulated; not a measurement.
{"formula": "K2Fe2O(BO3)2", "space_group": "P321", "property": "magnetic ordering temperature, exchange couplings and magnons", "method": {"name": "r²SCAN+U (U = 2.5 eV on Fe) fit to collinear orders' energies, with a classical Monte Carlo", "program": "The DFT code and UppASD 6.0.2", "known_error": "On oxides and fluorides with a U it was mostly too low, and came within a quarter of the measured ordering temperature for 7 of 9 in our first test but only 1 of 11 in a second, where it gave 0.1 to 2 times the measured one, and it was far too high for a ferromagnetic iodide."}, "notes": ["These values belong to the calculated collinear order, which may well not be the real one, and another order would have others.", "The couplings are from the energies of collinear orders, with the relaxed crystal held. 12 runs were made, in cells of up to 78 atoms. The k-meshes have 9 to 18 points.", "The model leaves out anisotropy, which can hold a collinear order against a small gain.", "The Curie–Weiss temperature is much rougher than an ordering temperature, and can have the wrong sign where couplings compete.", "A coupling's neighbours are the number of such pairs that an atom of its first site has, on average.", "With the same couplings, quantum spins S would have mean-field and Curie–Weiss temperatures (S + 1)/S times as large as these classical ones.", "With a U the couplings and magnons may still be too strong. Classical spins order too low, which can hide that in the temperature.", "An element's sites are numbered as they come in the structure.", "The remaining notes are on the crystal's structure and ground state.", "In our tests on oxides, the gap in r²SCAN with a U missed measured ones by 0.5 eV on average, and was about as often too wide as too narrow.", "r²SCAN+U can choose the wrong magnetic order, or give one to a crystal that really has none."], "caution": "Some of these results are doubtful; see the notes after them.", "values": {"curie_temperature_K": null, "mean_field_temperature_K": null, "curie_weiss_temperature_K": -582, "model_keeps_the_order": false, "magnon_bandwidth_meV": null, "mean_spins_with_what_they_induce_μB": {"Fe1": 5.0, "Fe2": 5.0, "Fe3": 5.0}, "chief_couplings": [{"pair": "Fe1–Fe1", "distance_Å": 3.62, "neighbours": 1, "spins": "opposed", "J_meV": -146.8}, {"pair": "Fe1–Fe1", "distance_Å": 4.96, "neighbours": 1, "spins": "opposed", "J_meV": -0.8}, {"pair": "Fe2–Fe3", "distance_Å": 3.64, "neighbours": 1, "spins": "opposed", "J_meV": -141.0}, {"pair": "Fe2–Fe3", "distance_Å": 5.07, "neighbours": 3, "spins": "opposed", "J_meV": -1.4}, {"pair": "Fe1–Fe3", "distance_Å": 5.09, "neighbours": 3, "spins": "half opposed", "J_meV": -1.1}, {"pair": "Fe1–Fe2", "distance_Å": 5.13, "neighbours": 3, "spins": "half opposed", "J_meV": -1.2}]}, "structure": {"cell": {"a": 8.771, "c": 8.58}, "sites": [["K", "3e", 0.3491, 0, 0], ["K", "3f", 0.3226, 0, 0.5], ["Fe", "2c", 0, 0, 0.2112], ["Fe", "2d", "1/3", "2/3", 0.3071], ["Fe", "2d", "1/3", "2/3", 0.731], ["B", "6g", 0.001, 0.6658, 0.7583], ["O", "1a", 0, 0, 0], ["O", "2d", "1/3", "2/3", 0.519], ["O", "6g", 0.0703, 0.8394, 0.2804], ["O", "6g", 0.1009, 0.5863, 0.2411], ["O", "6g", 0.1763, 0.7417, 0.7973]], "relaxed_in": "r²SCAN+U (U = 2.5 eV on Fe)", "starting_structure": "a measured one from the Crystallography Open Database"}, "ground_state": {"method": "r²SCAN+U", "program": "dft", "energy_above_hull_meV_per_atom": 18, "magnetic_order": "ferrimagnetic"}, "notes_on_the_results": {"notes": ["They are fitted to E = −Σ J e·e over pairs of unit vectors, so a positive J favours parallel spins. There are 7 couplings, out to 5.1 Å, which take in those of longer bonds. Of the couplings, 1 is too small to tell from none, and taken as none. The fit misses the energies by 0.19 meV per spin, where those energies span 150 meV per spin.", "All of one atom's couplings add up to: Fe1 +148, Fe2 +145, Fe3 +145 meV. In such a sum each counts as positive where it favours this order. In the model, parallel spins lie 148 meV per spin above this order, with the structure held.", "Cooled in UppASD, the model ends in a spiral or canted state, 0.47 meV per spin below this order. That gain is 0.6% of the cooled state's energy. In that state the Fe1–Fe3 pairs at 5.09 Å that are parallel in this order have a mean cosine of −0.33, and the Fe1–Fe2 pairs at 5.13 Å that are parallel in this order have a mean cosine of −0.49.", "In a classical Monte Carlo (UppASD) it is disordered even at a twenty-fifth of the 578 K of mean field, so no ordering temperature or magnons are given. Its couplings of over a twentieth of the strongest join the spins only into small groups.", "The remaining notes are on the crystal's structure and ground state.", "Its opposed Fe moments are equal, as in an antiferromagnet, and it counts as ferrimagnetic only because no symmetry relates their sites."]}, "run_times": {"this_property": ["r²SCAN+U single point, 9 runs (spin-polarised): from 15 s to 21 s (both of those: 78 atoms, 9 k-points) on 16 vCPUs (AMD EPYC), summing to 2.7 min.", "r²SCAN+U single point, 3 runs (39 atoms, 18 k-points, spin-polarised): 39 to 43 s each on 4 vCPUs (AMD EPYC), summing to 2.1 min.", "UppASD, classical Heisenberg Monte Carlo temperature scan with the model's ground state (6 spins and 22 couplings per cell, supercells of some thousands of spins): 13 s on 16 vCPUs (Intel Xeon).", "Together these used 55 vCPU-minutes."]}}